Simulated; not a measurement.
{"formula": "ZrCr5P3", "space_group": "P2_1/m", "property": "plasma frequency and Fermi velocity", "method": {"name": "r²SCAN", "program": "The DFT code and BoltzTraP2 26.3.1", "known_error": "In our tests on 28 metals, its plasma frequencies missed the measured ones by 13% in the median and were mostly too high, most of all in the magnets Fe and FeSn, at 1.7 and 2.6 times the measured."}, "notes": ["BoltzTraP2 interpolated the bands from 888 irreducible k-points. The sums over the Fermi surface are at 300 K, without spin–orbit coupling. The plasma frequency is Drude's, unscreened. All electrons are taken to have one mean free path λ, which isn't calculated. Correlations that make electrons heavier are left out.", "These are the figures of the magnetic order that is given, and can change much with that order.", "The remaining notes are on the crystal's structure and ground state.", "r²SCAN puts the magnetic metals Cr, Fe and Co too low in energy beside many of their compounds, so one that has been made can seem unstable, most of all where that element is among its competing phases.", "r²SCAN can give a metal moments that are too large, or that the real one lacks, and can choose the wrong order.", "r²SCAN's large moments on Cr made several metals' volumes over 5% too large in our tests."], "values": {"plasma_frequency_eV": 1.47, "rms_fermi_velocity_1e5_m_per_s": 1.59, "resistivity_times_mean_free_path_1e-16_ohm_m2": 40.2, "lowest_plasma_frequency_eV": 0.81, "highest_plasma_frequency_eV": 1.81, "resistivity_times_mean_free_path_along_best_axis_1e-16_ohm_m2": 27.0, "resistivity_times_mean_free_path_along_worst_axis_1e-16_ohm_m2": 104}, "structure": {"cell": {"a": 7.07, "b": 3.633, "c": 9.468, "beta": 99.87}, "sites": [["Zr", "2e", 0.1941, 0.25, 0.2789], ["Cr", "2e", 0.088, 0.25, 0.5928], ["Cr", "2e", 0.3723, 0.25, 0.0057], ["Cr", "2e", 0.4598, 0.25, 0.5778], ["Cr", "2e", 0.6828, 0.25, 0.2258], ["Cr", "2e", 0.8633, 0.25, 0.9932], ["P", "2e", 0.087, 0.25, 0.8344], ["P", "2e", 0.5699, 0.25, 0.8275], ["P", "2e", 0.7632, 0.25, 0.492]], "relaxed_in": "r²SCAN", "starting_structure": "a measured one from the Crystallography Open Database"}, "ground_state": {"method": "r²SCAN", "program": "dft", "energy_above_hull_meV_per_atom": 6, "magnetic_order": "antiferromagnetic"}, "notes_on_the_results": {"notes": ["The plasma frequency is 1.81 eV along b, 1.58 at 5° from the normal to the ab plane and 0.81 at 5° from a, with a root mean square of 1.47. On their own k-mesh, these sums have 0.43 states per eV and atom at the Fermi level.", "The resistivity times λ is 27.0 × 10⁻¹⁶ Ω m² along b, 35.7 at 5° from c and 104 at 5° from the normal to the bc plane, with a harmonic mean of 40.2."]}, "run_times": {"this_property": ["r²SCAN single point with band energies, 13 runs (36 atoms, 196 k-points, spin-polarised): from 1.9 min (bands at 50 k-points) to 5.3 min (bands at 296 k-points) on 16 vCPUs (AMD EPYC), summing to 39 min.", "BoltzTraP2, band interpolation and Boltzmann transport, 4 runs (36 atoms, 28 bands): from 5 s (50 irreducible k-points) to 11 s (888 irreducible k-points) on 4 vCPUs (AMD EPYC), summing to 26 s.", "Together these used 11 vCPU-hours."]}}